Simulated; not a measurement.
{"formula": "PtS2", "space_group": "R-3m", "property": "point defect", "of": {"defect": "S vacancy"}, "method": {"name": "HSE06 supercell at one k-point, with the atoms held where r²SCAN+rVV10 left them after a search in PBEsol, and corrected for its size", "program": "VASP 6.6.1, with our DFT code for the band gap and the permittivities, our DFT code for the step to the valence-band top, and pydefect 0.10.1 for the correction", "known_error": "Seven anion vacancies' levels were 0.5 eV from measured ones on average. Any check of this hybrid's levels against measurement, here or in the notes, used r²SCAN's step from the supercell's highest filled level to the valence-band top. None was repeated with the hybrid's own step, which is used here. That step is calculated in our DFT code, and is taken to be the same in VASP."}, "notes": ["Charges from +2 to −4 were calculated, in a supercell of 48 atoms whose images lie 10.2 Å apart. There, at one mean-value k-point, away from Γ, VASP relaxed 19 defect structures with PBEsol, and then, with r²SCAN+rVV10, the best at each charge that the defect held. A relaxation stops, often at its first step in the second functional, once it is predicted to gain under 4 meV more in the first or 8 meV in the second, and that gain is counted. One that runs out of steps may have up to 50 meV left. The size correction (after Kumagai and Oba) uses a static permittivity of 4.1 to 13.3 by axis.", "The remaining notes are on the crystal's structure and ground state.", "The gap in r²SCAN+rVV10 is typically 20 to 30% too narrow, by our tests."], "caution": "Some of these results are doubtful; see the notes after them.", "structure": {"cell": {"a": 3.523, "c": 18.561}, "sites": [["Pt", "3a", 0, 0, 0], ["S", "6c", 0, 0, 0.4005]], "relaxed_in": "r²SCAN+rVV10", "starting_structure": "a calculated one from the Alexandria database"}, "values": {"host_band_gap_eV": 2.07, "stable_charges": [1, 0, -1, -2], "transition_levels": [{"charges": "+1/0", "above_valence_band_eV": 0.5, "below_conduction_band_eV": 1.57}, {"charges": "0/-1", "above_valence_band_eV": 1.54, "below_conduction_band_eV": 0.54}, {"charges": "-1/-2", "above_valence_band_eV": 1.98, "below_conduction_band_eV": 0.09}]}, "ground_state": {"method": "r²SCAN+rVV10", "program": "our DFT code", "energy_above_hull_meV_per_atom": 38, "magnetic_order": "none"}, "notes_on_the_results": {"notes": ["VASP then ran HSE06 on six of the defect's structures and on the perfect cell, with the atoms held. Those are the states that were stable in r²SCAN or might become so, and the hybrid hasn't tested any other charge. The valence-band top is the perfect cell's highest level, moved by HSE06's own step from its k-point to the true top, and the gap of 2.1 eV is HSE06's by our DFT code. These values leave out spin–orbit coupling, which widens the ground state's gap by 0.03 eV. The step from the perfect cell's highest filled level to the valence-band top is 0.16 eV, by two HSE06 runs in our DFT code on r²SCAN+rVV10's structures: the perfect supercell at its one k-point, and the crystal's own cell on a k-mesh. Having only one k-point shifts that level, usually downwards through the exact exchange, and counting the step from it cancels that error.", "As the Fermi level rises through the gap, the defect's charge goes from +1 to 0, then −1, then −2. (+1/0) lies 0.50 eV above the valence-band top and 1.57 eV below the conduction-band bottom. (0/−1) lies 1.54 eV above the valence-band top and 0.54 eV below the conduction-band bottom. (−1/−2) lies 1.98 eV above the valence-band top and 0.09 eV below the conduction-band bottom.", "Counting from the valence-band top, the study from r²SCAN+rVV10's energies, in the same gap, has (+2/+1) at 0.02 eV; (+1/0) at 0.50 eV; (0/−1) at 1.59 eV; (−1/−2) at 2.00 eV. Not all of that study's levels are settled.", "At a charge of +1, with one unpaired electron and 58% of the atoms' spin on three S and two Pt, its 3 nearest Pt (at first 2.39 Å away) move by under 0.05 Å on average. At a charge of 0, its 3 nearest Pt (at first 2.39 Å away) move about 0.05 Å inwards. At a charge of −1, with one unpaired electron and 73% of the atoms' spin on one Pt and one S, its 3 nearest Pt (at first 2.39 Å away) move by under 0.05 Å on average. At a charge of −2, its 3 nearest Pt (at first 2.39 Å away) move about 0.05 Å inwards.", "This method has missed carriers that trap themselves on low-spin Co in its oxides, so it may miss one on Pt here, and a level near a band edge may in truth be deeper. That near the conduction-band bottom, and at so high a charge, (−1/−2) may not lie in the gap at all, given the error of the correction for the cell's size.", "In r²SCAN another spin lay about as low at a charge of −2. The hybrid wasn't run with that spin, so such a charge may be more stable than it seems here.", "The remaining notes are on the crystal's structure and ground state.", "The crystal lies 38 meV per atom above another structure of this formula, a measured one (COD 1541044) in space group P-3m1."]}, "run_times": {"this_property": ["Our DFT code, r²SCAN single point, 2 runs (3 atoms): 3 s (196 k-points) and 5 s (578 k-points) on 4 vCPUs (AMD EPYC).", "Our DFT code, r²SCAN single point with band energies, 3 runs (3 atoms, 196 k-points): from 3 s (bands at 100 k-points) to 5 s (bands at 70 k-points) on 4 vCPUs (AMD EPYC), summing to 11 s.", "Our DFT code, HSE06 single point with band energies (3 atoms, 196 k-points, bands at 6 k-points): 31 s on 16 vCPUs (AMD EPYC).", "Our DFT code, r²SCAN single point with band energies (3 atoms, 256 k-points, bands at 4 k-points): 5 s on 4 vCPUs (AMD EPYC).", "Our DFT code, r²SCAN DFPT Γ-point phonons, permittivity and Born charges with their ground state (3 atoms, 256 k-points, further k-points of its own for the field's response): 29 s on 4 vCPUs (AMD EPYC).", "pydefect, finite-size charge corrections, 28 runs: 2 to 4 s each on 4 vCPUs (AMD EPYC), summing to 80 s.", "Our DFT code, HSE06 single point of the perfect supercell for the step to the valence-band top (48 atoms, 1 k-point): 16 s on 16 vCPUs (Intel Xeon).", "Our DFT code, HSE06 single point with band edges for the step to the valence-band top (3 atoms, 256 k-points): 8 s on 16 vCPUs (Intel Xeon).", "Its runs, timed or not, include those on the perfect crystal, and the semilocal search for the defect's structures."]}}